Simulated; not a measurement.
{"subject": "A step of wet etching: the Si–H bond of Si(SiH₃)(SnH₃)(OH)–H, attacked in water by HO₂⁻, as an oxidant, with 3 further water molecules", "context": "The cluster is a free molecule that stands for one site of SiGeSn, with no lattice to hold it. The etchant is met in the SC-1 clean. Clusters and etchants are crossed systematically, so this needn't be a workable etch, and one step's rate isn't a film's etch rate.", "cluster_smiles": "O[Si:1]([SiH3])([SnH3])[H:2]", "etchant_smiles": "[O-:3][OH:4]", "numbered_atoms": "1 is the centre, 2 leaves it, and 3 or an atom like it attacks, and parts from 4. Protons on N, O, S and halogens are free to move, so the names are of the starting forms.", "total_charge": -1, "method": {"search": "A learned potential (OrbMol-v2), with a correction for the solvent that we fitted to DFT, searched at random for the complexes, intermediates and saddles, with protons passing directly or by way of the other molecules. It kept only paths on which the named etchant breaks the named bond, though a water may bind the centre too, and which leave the cluster's other bonds whole. So an attack by another of the molecules, on another bond or on a capping group may be faster. Most of that search ran on a quicker network that we taught to copy the potential, which then refined the lowest. All structures are closed shells, so no path by way of radicals, or of the solid's own electrons and holes, was searched.", "structures_and_vibrations": "B3LYP-D4 in PySCF, in a C-PCM continuum of water with SMD's radii (but at least 2 Å for metals), then converged the lowest candidates, followed each saddle downhill to both its ends by relaxations in short steps, and gave the vibrations, by differences of its forces. Its basis is def2-SVP on H to F, and def2-TZVP on heavier atoms without the main groups' f functions, with diffuse functions on N, chalcogens and halogens. Every structure, vibration and energy here is from DFT or beyond. ", "energies": "Final energies are single points by PySCF, in the def2-TZVPD basis with density fitting, in SMD's continuum of water at 25 °C, with SMD18's radii for Br and I and at least 2 Å for each metal. Elements past Kr have def2's scalar-relativistic core potentials, and there is no other relativity, no spin–orbit coupling and no counterpoise correction. The second continuum is C-PCM, with 1.2 times the van der Waals radii (1.32 Å for H, and at least 2.4 Å for metals) and no surface tensions. The values in a vacuum are on the same structures. There most ions with two or more negative charges don't bind their last electrons, which only the basis holds in. CCSD(T) is a composite estimate of its basis limit in a vacuum, with ωB97M-V's solvation energy added: Hartree–Fock in quadruple zeta, MP2's correlation extrapolated from triple and quadruple zeta (both by PySCF), and Psi4's DLPNO-CCSD(T) less its local MP2 in triple zeta, with its normal cut-offs, but for a tight one on pairs and looser ones on triples. The bases are jun-cc-pV(n+d)Z for H, B to F and Al to Cl, cc-pwCVnZ for the d block, and aug-cc-pwCVnZ less its highest diffuse shell for the heavier p block, with core potentials from Cu on. The d block's outer cores and the heavier p block's d shells are correlated, and other cores are frozen. On 14 small reactions of ours, the local approximation was 0.014 eV (0.6% of their mean size) from canonical CCSD(T) on average, and at most 0.04 eV (3%), and bound every complex a little too weakly.", "charges_and_bond_orders": "Charges, Wiberg's bond orders (both in intrinsic atomic orbitals) and frontier levels are ωB97M-V's in SMD. Atoms are numbered by their lines in that point's own structure, and angles are in degrees.", "free_energies": "A free energy adds to each method's energy the zero-point and thermal terms of a rigid rotor and harmonic oscillator, with Grimme's free-rotor entropy for soft modes, at 1 mol/L. Each state is the lowest arrangement that was found for it, with no symmetry number or entropy of conformers, so values are for one bond. Changes of conformer and of hydrogen bonds, the moves of protons away from an intermediate's centre or within the reactants' and products' complexes, and a metal's uptake of water are all taken to be fast.", "barriers_and_rates": "The barrier is the largest rise in free energy along the path, from the separate reactants, their complex, or any intermediate that is reached before that rise's top. B3LYP-D4, with estimated thermal terms, judges which minima off the path are so reached. But where such a minimum seemed deep enough to raise the barrier, and its way in lay within about 30 kJ/mol of that top, ωB97M-V at 25 °C settles it for all methods. Every method's barrier is along the path that is lowest by ωB97M-V, which needn't be its own lowest. Rates are Eyring's, with no tunnelling or recrossing. The continuum is that of pure water at 25 °C at every temperature, which is a rough stand-in for a hot or concentrated bath, and its own entropy is counted in the energy. Bringing molecules together costs a gas's entropy here, so a barrier from the separate reactants probably grows too fast with temperature, by roughly 15 kJ/mol in 100 K, and these rates give no reliable activation energy."}, "known_errors": "These calculations missed their check against measurements, in every method. On 31 measured rates of molecules in water, ωB97M-V's barriers are 13 kJ/mol (17%) off on average, which is over a hundredfold in rate. It orders 49 of 53 clearly different pairs of molecules' rates rightly, but its differences are about as far off as the measured ones are large. Against 19 etch rates of Si, Ge and their compounds, each taken as one site's barrier, it's 27 kJ/mol (30%) off, and orders only 16 of 21 clear pairs rightly, so it doesn't predict selectivities. Its 22 activation energies are 30 kJ/mol (51%) too low on average. No molecule tested an oxidation, fluoride's attack on Si, or any bond of Si or Ge but Si–O, and nothing tested HfO₂, ZrO₂, a low-k film or any III–V compound but AlN. For Si–Si and Si–H bonds, ωB97M-V's barriers are 4 kJ/mol (5%) off on average against five etch rates of silicon, in baths with no oxidant. In our oxidations by peroxides, ωB97M-V is on average 14 kJ/mol (about 12% of the barrier) above CCSD(T) at 100 highest saddles whose O–O is over 1.7 Å, by up to 49, but on average level with it at 292 shorter ones. So a barrier with a long O–O is probably too high, and its choice between two mechanisms with unlike O–O lengths is unreliable. The products' complex is the lowest oxidised form that was found, which may lie further steps beyond the last saddle. In our own tests, three new searches in place of the one, with an earlier and less thorough way of following them up, moved 102 barriers by 4 kJ/mol (6%) on average, 13 of them by over 10, and by at most 26. Converging and vibrating the structures again in a triple-zeta basis on every atom moved 21 smaller cases' barriers by 1.2 kJ/mol (1.4%) on average, and by at most 4. The forces leave out the grid's response. Adding it, on a finer grid, moved 34 structures' free energies by 0.3 kJ/mol on average (0.4% of a typical barrier), and by at most 3.", "separate_reactants": {"about": "The zero of every level is the cluster alone at 1 mol/L, and the etchant together with its waters at 1 mol/L, each in the continuum. The etchant's waters are arranged as in a further search, for forms with fewer hydrogen bonds, whose softer vibrations lower the free energy. ", "cluster": {"centre": "Si2", "centre's_charge": 0.63, "centre's_neighbours": [{"atoms": "Si2–H6", "group": "H, which leaves", "length_ang": 1.486, "bond_order": 0.93, "charge": -0.14}, {"atoms": "Si2–O1", "group": "OH", "length_ang": 1.676, "bond_order": 0.74, "charge": -0.91, "hydrogen_bonds_accepted": 0, "angle_from_the_leaving_atom": 104}, {"atoms": "Si2–Si3", "group": "SiH₃", "length_ang": 2.353, "bond_order": 0.96, "charge": 0.35, "angle_from_the_leaving_atom": 110}, {"atoms": "Si2–Sn4", "group": "SnH₃", "length_ang": 2.593, "bond_order": 0.93, "charge": 0.49, "angle_from_the_leaving_atom": 109}], "highest_filled_eV": -8.923, "lowest_empty_eV": 0.758}, "etchant_with_its_waters": {"molecules": "HO₂⁻ + 3 H₂O", "highest_filled_eV": -8.871, "imaginary_modes_counted_as_real_per_cm": ["54i"]}}, "mechanism": "oxidation in several steps", "lowest_path_found": [{"point": "the reactants' complex", "molecules": "Si₂SnH₇O⁻ + H₂O₂ + 3 H₂O", "free_energy_at_25_C_kJ_per_mol": {"ωB97M-V": 5.2, "PBE0-D3(BJ)": 0.4, "r²SCAN-D4": -3.6, "LC-ωPBE-D3(BJ)": 9.7, "ωB97M-V in C-PCM": -5.7}, "energy_without_thermal_terms_by_ωB97M-V_kJ_per_mol": -68.8, "centre": "Si2", "centre's_charge": 0.68, "centre's_neighbours": [{"atoms": "Si2–H5", "group": "H, which leaves", "length_ang": 1.499, "bond_order": 0.88, "charge": -0.18}, {"atoms": "Si2–O1", "group": "O", "length_ang": 1.617, "bond_order": 0.89, "charge": -1.02, "hydrogen_bonds_accepted": 3, "angle_from_the_leaving_atom": 113}, {"atoms": "Si2–Si3", "group": "SiH₃", "length_ang": 2.356, "bond_order": 0.95, "charge": 0.32, "angle_from_the_leaving_atom": 107}, {"atoms": "Si2–Sn4", "group": "SnH₃", "length_ang": 2.601, "bond_order": 0.91, "charge": 0.42, "angle_from_the_leaving_atom": 105}]}, {"point": "saddle 1", "what": "Between the two ends of its descents, Si2–O6 forms.", "unstable_mode_per_cm": "103i", "that_mode_mostly_changes": ["Si2–O6"], "free_energy_at_25_C_kJ_per_mol": {"ωB97M-V": 33.2, "PBE0-D3(BJ)": 39.3, "r²SCAN-D4": 32.3, "LC-ωPBE-D3(BJ)": 41.9, "ωB97M-V in C-PCM": 29.4}, "energy_without_thermal_terms_by_ωB97M-V_kJ_per_mol": -48.0, "centre": "Si2", "centre's_charge": 0.65, "centre's_neighbours": [{"atoms": "Si2–H5", "group": "H, which leaves", "length_ang": 1.51, "bond_order": 0.85, "charge": -0.21}, {"atoms": "Si2–O1", "group": "OH", "length_ang": 1.687, "bond_order": 0.72, "charge": -0.88, "hydrogen_bonds_accepted": 1, "angle_from_the_leaving_atom": 97}, {"atoms": "Si2–Si3", "group": "SiH₃", "length_ang": 2.347, "bond_order": 0.95, "charge": 0.34, "angle_from_the_leaving_atom": 100}, {"atoms": "Si2–Sn4", "group": "SnH₃", "length_ang": 2.578, "bond_order": 0.93, "charge": 0.47, "angle_from_the_leaving_atom": 104}, {"atoms": "Si2–O6", "group": "O(O)", "length_ang": 2.411, "bond_order": 0.16, "charge": -0.56, "hydrogen_bonds_accepted": 2, "angle_from_the_leaving_atom": 175}]}, {"point": "intermediate 1", "what": "an adduct", "molecules": "Si₂SnH₉O₃⁻ + 3 H₂O", "free_energy_at_25_C_kJ_per_mol": {"ωB97M-V": 13.2, "PBE0-D3(BJ)": 14.2, "r²SCAN-D4": 5.8, "LC-ωPBE-D3(BJ)": 25.6, "ωB97M-V in C-PCM": 1.9}, "energy_without_thermal_terms_by_ωB97M-V_kJ_per_mol": -66.3, "centre": "Si2", "centre's_charge": 0.79, "centre's_neighbours": [{"atoms": "Si2–H5", "group": "H, which leaves", "length_ang": 1.543, "bond_order": 0.75, "charge": -0.27}, {"atoms": "Si2–O1", "group": "OH", "length_ang": 1.701, "bond_order": 0.69, "charge": -0.93, "hydrogen_bonds_accepted": 0, "angle_from_the_leaving_atom": 90}, {"atoms": "Si2–Si3", "group": "SiH₃", "length_ang": 2.371, "bond_order": 0.89, "charge": 0.3, "angle_from_the_leaving_atom": 89}, {"atoms": "Si2–Sn4", "group": "SnH₃", "length_ang": 2.61, "bond_order": 0.88, "charge": 0.36, "angle_from_the_leaving_atom": 93}, {"atoms": "Si2–O7", "group": "O(O)", "length_ang": 1.875, "bond_order": 0.43, "charge": -0.56, "hydrogen_bonds_accepted": 1, "angle_from_the_leaving_atom": 172}]}, {"point": "saddle 2", "what": "Between the two ends of its descents, H5–O6 forms, Si2–H5 breaks, O6–O7 breaks, H11 moves from O1 to O9 and H21 moves from O9 to O7.", "unstable_mode_per_cm": "636i", "that_mode_mostly_changes": ["H5–O6", "O6–O7"], "free_energy_at_25_C_kJ_per_mol": {"ωB97M-V": 75.9, "PBE0-D3(BJ)": 57.2, "r²SCAN-D4": 22.7, "LC-ωPBE-D3(BJ)": 103.6, "ωB97M-V in C-PCM": 71.2}, "energy_without_thermal_terms_by_ωB97M-V_kJ_per_mol": 2.7, "centre": "Si2", "centre's_charge": 0.91, "centre's_neighbours": [{"atoms": "Si2–H5", "group": "H, which leaves", "length_ang": 1.586, "bond_order": 0.57, "charge": -0.12}, {"atoms": "Si2–O1", "group": "OH", "length_ang": 1.685, "bond_order": 0.69, "charge": -0.9, "hydrogen_bonds_accepted": 1, "angle_from_the_leaving_atom": 126}, {"atoms": "Si2–Si3", "group": "SiH₃", "length_ang": 2.398, "bond_order": 0.84, "charge": 0.26, "angle_from_the_leaving_atom": 88}, {"atoms": "Si2–Sn4", "group": "SnH₃", "length_ang": 2.619, "bond_order": 0.85, "charge": 0.32, "angle_from_the_leaving_atom": 122}, {"atoms": "Si2–O6", "group": "O(O)", "length_ang": 1.752, "bond_order": 0.56, "charge": -0.61, "hydrogen_bonds_accepted": 0, "angle_from_the_leaving_atom": 61}], "other_changing_bonds": [{"atoms": "H5–O6", "length_ang": 1.698, "bond_order": 0.21}, {"atoms": "O6–O7", "length_ang": 1.729, "bond_order": 0.69}]}, {"point": "the products' complex", "molecules": "Si₂SnH₇O₂⁻ + 4 H₂O", "free_energy_at_25_C_kJ_per_mol": {"ωB97M-V": -436.1, "PBE0-D3(BJ)": -432.8, "r²SCAN-D4": -436.7, "LC-ωPBE-D3(BJ)": -433.2, "ωB97M-V in C-PCM": -438.0}, "energy_without_thermal_terms_by_ωB97M-V_kJ_per_mol": -511.2, "centre": "Si2", "centre's_charge": 1.06, "centre's_neighbours": [{"atoms": "Si2–H5", "group": "H(O), which leaves", "length_ang": 3.898, "bond_order": 0, "charge": 0.4}, {"atoms": "Si2–O1", "group": "OH", "length_ang": 1.67, "bond_order": 0.73, "charge": -0.93, "hydrogen_bonds_accepted": 0}, {"atoms": "Si2–Si3", "group": "SiH₃", "length_ang": 2.356, "bond_order": 0.92, "charge": 0.31}, {"atoms": "Si2–Sn4", "group": "SnH₃", "length_ang": 2.615, "bond_order": 0.85, "charge": 0.34}, {"atoms": "Si2–O6", "group": "O", "length_ang": 1.607, "bond_order": 0.91, "charge": -1.03, "hydrogen_bonds_accepted": 3}]}], "barrier": {"at_25_C_kJ_per_mol": {"ωB97M-V": 75.9, "PBE0-D3(BJ)": 57.2, "r²SCAN-D4": 35.9, "LC-ωPBE-D3(BJ)": 103.6, "ωB97M-V in C-PCM": 76.9}, "range_over_the_methods_kJ_per_mol": 67.7, "that_range_as_percent_of_ωB97M-V's_barrier": 89, "by_ωB97M-V_it_runs": "from the separate reactants to saddle 2", "its_parts_by_ωB97M-V_kJ_per_mol": {"energy_in_a_vacuum": -90.7, "the_continuum": 93.4, "zero_point_energy": 9.3, "thermal_enthalpy": -5.1, "minus_T_times_entropy": 69.0}, "the_same_rise_by_the_structures'_B3LYP-D4_kJ_per_mol": 68.8}, "rates": [{"celsius": 25, "barrier_by_ωB97M-V_kJ_per_mol": 75.9, "log10_of_the_rate_per_second_with_1_mol_per_L_of_etchant": {"ωB97M-V": -0.5, "PBE0-D3(BJ)": 2.8, "r²SCAN-D4": 6.5, "LC-ωPBE-D3(BJ)": -5.3, "ωB97M-V in C-PCM": -0.7}, "log10_of_the_dilute_rate_constant_from_the_separate_reactants_by_ωB97M-V_L_per_mol_s": -0.5}, {"celsius": 80, "barrier_by_ωB97M-V_kJ_per_mol": 88.0, "log10_of_the_rate_per_second_with_1_mol_per_L_of_etchant": {"ωB97M-V": -0.2, "PBE0-D3(BJ)": 2.6, "r²SCAN-D4": 6.3, "LC-ωPBE-D3(BJ)": -4.2, "ωB97M-V in C-PCM": 0.5}}], "net_reaction": {"about": "That bond's reaction with the neutral reagent, between separate molecules in the continuum with no explicit water, each at 1 mol/L but for water, which is pure. The path's own products may differ from these, as by taking up water. Against eight measured equilibria, ωB97M-V's net reactions are 28 kJ/mol (109%) too favourable for the four in which HF replaces a borate's OH, and 6 (47%) off on average for the rest.", "smiles": "OO + O[SiH]([SiH3])[SnH3] >> O + O[Si](O)([SiH3])[SnH3]", "free_energy_at_25_C_kJ_per_mol": {"ωB97M-V": -431.6, "PBE0-D3(BJ)": -423.5, "r²SCAN-D4": -426.5, "LC-ωPBE-D3(BJ)": -431.8, "CCSD(T)": -442.1, "ωB97M-V in C-PCM": -429.3}, "energy_without_thermal_terms_by_ωB97M-V_kJ_per_mol": -448.4}, "starts_in_the_search": 8560, "series": ["Si(SiH₃)(OH)R–H, in which what changes is the group R on the centre", "Si(SiH₃)(SnH₃)(OH)–H with each etchant"], "structures_ang": {"the separate cluster": ["O 0.181 2.205 0.418", "Si -0.113 0.792 -0.434", "Si -2.020 -0.322 0.376", "Sn 1.940 -0.792 -0.400", "H 0.368 2.132 1.366", "H -0.350 1.253 -1.826", "H -2.270 -1.538 -0.446", "H -1.803 -0.744 1.786", "H -3.230 0.543 0.328", "H 3.353 -0.014 -0.996", "H 2.283 -1.332 1.196", "H 1.662 -2.184 -1.368"], "the reactants' complex": ["O -0.679 -0.055 0.086", "Si -0.569 -0.126 1.698", "Si 0.210 1.885 2.646", "Sn 1.049 -2.016 2.455", "H -1.879 -0.439 2.357", "O 0.173 -1.579 -2.666", "O 0.903 -1.477 -1.422", "O 0.488 0.919 -3.591", "O -0.135 2.123 -1.249", "O -2.460 -1.292 -1.491", "H -1.920 -0.806 -0.812", "H 1.575 2.218 2.149", "H -0.671 3.046 2.331", "H 0.289 1.772 4.130", "H 1.228 -2.128 4.169", "H 2.648 -1.816 1.836", "H 0.551 -3.587 1.940", "H 0.280 -0.941 -0.824", "H 0.320 -0.680 -3.079", "H 1.410 1.142 -3.793", "H -0.379 1.310 -0.703", "H -0.942 2.658 -1.288", "H -1.761 -1.561 -2.117", "H 0.272 1.429 -2.764"], "saddle 1": ["O 1.699 -1.027 -0.129", "Si 0.512 -0.470 -1.191", "Si -1.739 -1.104 -1.005", "Sn 0.783 1.962 -2.000", "H 0.919 -1.305 -2.382", "O -0.077 0.703 0.831", "O 1.145 1.000 1.581", "O 0.879 -3.272 1.293", "O -1.608 2.866 0.873", "O -0.875 -1.306 2.458", "H 1.778 -0.434 0.651", "H -2.592 -0.199 -0.192", "H -2.297 -1.112 -2.391", "H -1.891 -2.485 -0.469", "H -0.735 2.759 -2.187", "H 1.668 2.901 -0.853", "H 1.607 2.164 -3.507", "H 1.475 1.816 1.163", "H 1.601 -3.570 1.867", "H 1.268 -2.546 0.753", "H -1.562 3.203 -0.034", "H -1.025 2.048 0.857", "H -0.624 -0.550 1.862", "H -0.309 -2.043 2.151"], "intermediate 1": ["O -1.044 -2.849 0.471", "Si 0.370 -1.927 0.265", "Si 2.215 -1.540 1.702", "Sn 0.650 -0.609 -1.971", "H 1.092 -3.174 -0.288", "O -1.889 -0.386 1.107", "O -0.430 -0.502 1.185", "O -2.532 1.081 -1.067", "O -0.904 3.249 -0.769", "O 0.473 2.029 1.221", "H -1.780 -2.286 0.777", "H 3.463 -1.754 0.905", "H 2.376 -0.230 2.398", "H 2.242 -2.578 2.780", "H 1.143 1.051 -1.867", "H -0.781 -0.524 -2.958", "H 1.821 -1.311 -3.047", "H 0.161 1.083 1.227", "H -2.250 0.606 -1.866", "H -1.957 1.889 -1.037", "H -0.364 2.854 -0.035", "H -2.053 0.148 0.279", "H -0.293 3.313 -1.519", "H 0.273 2.369 2.106"], "saddle 2": ["O 1.044 -0.226 1.119", "Si 1.258 0.746 -0.241", "Si 2.770 -0.747 -1.352", "Sn -0.791 0.525 -1.857", "H 2.352 1.882 -0.409", "O 0.929 2.346 0.393", "O -0.562 2.683 1.202", "O -0.410 -2.515 0.511", "O -0.980 0.572 2.764", "O -2.672 -1.097 1.247", "H 0.387 0.078 1.800", "H 3.085 -0.216 -2.714", "H 4.084 -0.880 -0.648", "H 2.263 -2.140 -1.556", "H -0.736 1.532 -3.264", "H -2.331 0.880 -1.140", "H -0.979 -1.077 -2.490", "H -1.136 2.773 0.422", "H -0.391 -2.589 -0.456", "H 0.202 -1.767 0.712", "H -0.946 1.404 2.219", "H -1.650 0.010 2.313", "H -1.920 -1.658 0.934", "H -2.869 -0.520 0.491"], "the products' complex": ["O -1.385 0.543 1.598", "Si -0.527 0.676 0.171", "Si -0.736 2.939 -0.451", "Sn -1.767 -0.853 -1.549", "H 2.714 2.581 1.202", "O 1.002 0.197 0.284", "O 2.898 2.055 0.411", "O 2.124 -0.950 -1.881", "O 1.302 -2.087 1.588", "O -1.363 -2.147 2.213", "H -1.472 -0.388 1.924", "H -0.031 3.185 -1.739", "H -0.160 3.867 0.564", "H -2.164 3.318 -0.646", "H -2.146 -2.411 -0.891", "H -0.861 -1.196 -2.984", "H -3.283 -0.248 -2.124", "H 2.178 1.360 0.394", "H -1.817 -2.539 1.450", "H 1.375 -1.167 -2.457", "H 1.576 -2.748 0.935", "H 1.241 -1.224 1.075", "H 1.700 -0.514 -1.091", "H -0.398 -2.249 2.006"]}, "run_times": ["search by a learned potential (OrbMol-v2) plus a model of solvation (24 atoms): 529 s on 32 vCPUs (AMD EPYC).", "convergence of saddles, with the descents to their ends, by B3LYP-D4 in C-PCM water, in PySCF, 2 runs (24 atoms): 743 to 824 s each on 8 vCPUs (AMD EPYC, Intel Xeon).", "relaxation of the lowest candidates by B3LYP-D4 in C-PCM water, in PySCF, 3 runs (24 atoms): 414 to 768 s each on 8 vCPUs (AMD EPYC).", "vibrations by B3LYP-D4 in C-PCM water, in PySCF, 6 runs (13 to 24 atoms): 119 to 740 s each on 16 vCPUs (AMD EPYC).", "search by a learned potential (OrbMol-v2) plus a model of solvation, 3 runs (12 to 13 atoms): 74 to 329 s each on 16 vCPUs (AMD EPYC, Intel Xeon).", "relaxation of the lowest candidates by B3LYP-D4 in C-PCM water, in PySCF, 5 runs (3 to 13 atoms): 17 to 203 s each on 4 vCPUs (AMD EPYC).", "vibrations by B3LYP-D4 in C-PCM water, in PySCF, 4 runs (3 to 12 atoms): 7 to 237 s each on 4 vCPUs (AMD EPYC).", "search by a learned potential (OrbMol-v2) plus a model of solvation, 2 runs (3 to 4 atoms): 10 to 60 s each on 4 vCPUs (AMD EPYC).", "def2-TZVPD single points in PySCF, in four functionals in SMD water, and in ωB97M-V also in C-PCM and a vacuum, 10 runs (3 to 24 atoms): 18 to 764 s each on 4 vCPUs (AMD EPYC, Intel Xeon)."]}